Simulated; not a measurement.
{"formula": "PrNiGe", "space_group": "Pnma", "property": "orbital make-up of the electronic states", "method": {"name": "r²SCAN, with Löwdin's projections of the states", "program": "our DFT code", "known_error": "In our tests on 61 crystals, our DFT code and VASP agreed within 0.05 eV on a centre and 1 point on a share nine times in ten, but another choice of orbitals often changes a share by 10 to 60% of itself, and typically moves a centre by 0.1 eV, or by 0.3 for an early metal's d and 0.7 for a metal's p."}, "notes": ["Our DFT code projects the states on free atoms' orbitals, made orthogonal by Löwdin's method, and our own script averages over energy, so counts and shares are approximate.", "A shell's centre is the mean energy of the middle 80% of its filled states, over all its element's atoms, and its marks are the means around their 10% and 90% points. Its count includes its share of the bonds, so a formally empty shell has one too.", "Energies are from the Fermi level, and states are counted down to −12 eV, or −17 for Pr 5d, Ge 4s and Ge 4p. A shell may have gaps between its marks, so its centre is a mean and needn't be a level. Weight in a distant band can pull a mark far out, and the centre too.", "Densities of states are of both spins, and are converged to about 5%, except beside narrow peaks and in dips. Those at the Fermi level are averaged over about 0.1 eV, so beside a steep edge they take in its tail.", "The rest of the states lies in shells that aren't named, such as most elements' outer s, or in no orbital, as between the atoms. Most metals' empty p shells aren't projected on, so their neighbours' counts and shares take in part of that weight.", "The d shell of Pr is wide enough to take in part of the neighbours' states, so its weight in the filled states and at the Fermi level can be too high.", "The remaining notes are on the crystal's structure and ground state.", "A real form can lie above another if it is made at high pressure or temperature. DFT can also misrank two forms, as r²SCAN puts rutile above anatase, and hcp Co above bcc.", "Pr is calculated as trivalent, with its 4f electrons held in the core, so their moment and levels are left out. Its PAW file is pslibrary's, regenerated with an added f projector that was set by agreement with VASP."], "values": {"filled_shells": {"Pr 5d": {"electrons_per_atom": 2.3, "centre_eV": -2.33, "lower_mark_eV": -6.8, "upper_mark_eV": -0.3}, "Ni 3d": {"electrons_per_atom": 8.8, "centre_eV": -1.62, "lower_mark_eV": -2.6, "upper_mark_eV": -0.7}, "Ge 4s": {"electrons_per_atom": 1.4, "centre_eV": -8.55, "lower_mark_eV": -9.2, "upper_mark_eV": -6.0}, "Ge 4p": {"electrons_per_atom": 3.0, "centre_eV": -2.43, "lower_mark_eV": -4.2, "upper_mark_eV": -0.4}}, "states_at_the_fermi_level_per_eV_per_atom": 0.9, "mean_states_per_eV_per_atom_in_ranges_from_the_fermi_level": {"−1.5 to 0 eV": 1.26, "−0.3 to 0 eV": 0.99, "0 to 0.3 eV": 0.54, "0 to 1.5 eV": 0.49}, "shares_at_the_fermi_level_percent": {"Ni 3d": 38, "Ge 4p": 27, "Pr 5d": 27, "Ge 4s": 1, "the rest": 6}, "states_at_the_fermi_level_per_eV_per_atom_of_its_element": {"Pr 5d": 0.74, "Ni 3d": 1.03, "Ge 4s": 0.028, "Ge 4p": 0.74}}, "structure": {"cell": {"a": 7.345, "b": 4.362, "c": 7.262}, "sites": [["Pr", "4c", 0.0151, 0.25, 0.2013], ["Ni", "4c", 0.3154, 0.25, 0.919], ["Ge", "4c", 0.1908, 0.25, 0.5907]], "relaxed_in": "r²SCAN", "starting_structure": "a calculated one from the Materials Project"}, "ground_state": {"method": "r²SCAN", "program": "our DFT code", "energy_above_hull_meV_per_atom": 55, "magnetic_order_without_4f_moments": "none"}, "notes_on_the_results": {"notes": ["Within 1.5 eV of the Fermi level the density of states, per eV and atom and averaged over about 0.1 eV, is highest (2.92) at the lower end of that range. Within 1.5 eV of the Fermi level it is lowest (0.22) at +0.70 eV.", "The remaining notes are on the crystal's structure and ground state.", "The crystal lies 55 meV per atom above another structure of this formula, one built by analogy with a form of PrNiSi, in space group I4_1md."]}, "run_times": {"this_property": ["Our DFT code, r²SCAN single point with density of states (12 atoms, 200 k-points, 1,215-point k-mesh for the density of states): 36 s on 16 vCPUs (AMD EPYC)."]}}